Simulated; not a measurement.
{"formula": "TlCdZrF7", "space_group": "Cmcm", "property": "orbital make-up of the electronic states", "method": {"name": "r²SCAN, with Löwdin's projections of the states", "program": "our DFT code", "known_error": "In our tests on 61 crystals, our DFT code and VASP agreed within 0.05 eV on a centre and 1 point on a share nine times in ten, but another choice of orbitals often changes a share by 10 to 60% of itself, and typically moves a centre by 0.1 eV, or by 0.3 for an early metal's d and 0.7 for a metal's p."}, "notes": ["Our DFT code projects the states on free atoms' orbitals, made orthogonal by Löwdin's method, and our own script averages over energy, so counts and shares are approximate.", "A shell's centre is the mean energy of the middle 80% of its filled states, over all its element's atoms, and its marks are the means around their 10% and 90% points. Its count includes its share of the bonds, so a formally empty shell has one too.", "What a shell has below the lowest energy that is counted, as in the 2s bands of N, O and F, is left out, so its count can be short.", "In our tests against measurement (in arXiv:1505.05245 and arXiv:2007.11150), r²SCAN put the d states of Zn and Cd 1.6 to 3.2 eV too high.", "Energies are from the valence-band top, and states are counted down to −12 eV, or −17 for Tl 6s and Cd 4d. A shell may have gaps between its marks, so its centre is a mean and needn't be a level. Weight in a distant band can pull a mark far out, and the centre too.", "The shares of the highest filled and the lowest empty state are means over any states that are degenerate with them. Those within 0.3 eV can differ, since a flatter band nearby can outweigh that state.", "The rest of the states lies in shells that aren't named, such as most elements' outer s, or in no orbital, as between the atoms. Most metals' empty p shells aren't projected on, so their neighbours' counts and shares take in part of that weight.", "These states are calculated without spin–orbit coupling, which would split Tl 6p.", "The remaining notes are on the crystal's structure and ground state.", "The gap of a halide in r²SCAN is typically 25 to 35% too narrow, by our tests.", "With spin–orbit coupling a gap in r²SCAN is usually too narrow, so it needn't be nearer the real one than the gap without."], "structure": {"cell": {"a": 6.835, "b": 11.073, "c": 8.512}, "sites": [["Tl", "4a", 0, 0, 0], ["Cd", "4c", 0, 0.3077, 0.25], ["Zr", "4c", 0, 0.693, 0.25], ["F", "4c", 0, 0.5094, 0.25], ["F", "8f", 0, 0.2962, 0.5132], ["F", "8g", 0.1774, 0.8493, 0.25], ["F", "8g", 0.2043, 0.1413, 0.25]], "relaxed_in": "r²SCAN", "starting_structure": "a calculated one from the Materials Project"}, "values": {"filled_shells": {"Tl 6s": {"electrons_per_atom": 1.9, "centre_eV": -1.21, "lower_mark_eV": -3.6, "upper_mark_eV": -0.1}, "Tl 6p": {"electrons_per_atom": 0.3, "centre_eV": -2.52, "lower_mark_eV": -4.0, "upper_mark_eV": -1.4}, "Cd 4d": {"electrons_per_atom": 9.9, "centre_eV": -4.96, "lower_mark_eV": -5.7, "upper_mark_eV": -2.2}, "Zr 4d": {"electrons_per_atom": 1.5, "centre_eV": -3.39, "lower_mark_eV": -4.9, "upper_mark_eV": -2.2}, "F 2p": {"electrons_per_atom": 5.6, "centre_eV": -2.34, "lower_mark_eV": -4.2, "upper_mark_eV": -1.0}}, "shares_within_0.3_eV_of_the_valence_band_top_percent": {"Tl 6s": 54, "F 2p": 43, "Cd 4d": 1, "Zr 4d": 1, "the rest": 1}, "shares_within_0.3_eV_of_the_conduction_band_bottom_percent": {"Tl 6p": 57, "F 2p": 6, "Zr 4d": 5, "the rest": 32}, "shares_of_the_highest_filled_state_percent": {"Tl 6s": 54, "F 2p": 44, "Cd 4d": 1, "the rest": 1}, "shares_of_the_lowest_empty_state_percent": {"Tl 6p": 52, "F 2p": 6, "Zr 4d": 4, "the rest": 39}}, "ground_state": {"method": "r²SCAN", "program": "our DFT code", "energy_above_hull_meV_per_atom": 2, "magnetic_order": "none"}, "run_times": {"this_property": ["Our DFT code, r²SCAN single point with density of states (20 atoms, 75 k-points, 700-point k-mesh for the density of states): 28 s on 16 vCPUs (AMD EPYC)."]}}